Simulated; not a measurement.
{"formula": "Li2Mn2As2H", "space_group": "I4/mmm", "property": "magnetic ground state among collinear orders", "method": {"name": "r²SCAN", "program": "dft", "known_error": "On metals of V to Ni other than oxides and halides in our tests, it told rightly whether a magnet has a net moment or is an antiferromagnet in 82 of 96, made strong magnets' net moments 14% too large on average, and gave moments to 13 of 22 that have no magnetic order. Its competing phases and elements may have used any of our builds. Put on one zero, their energies agreed within 0.13 meV per atom in nine of ten, but about one magnetic run in fifty ended in another state."}, "notes": ["The moments are spins alone, and a site's is that within a sphere whose radius is about 0.4 of its atom's shortest bond.", "Plain r²SCAN's moments in the antiferromagnetic metals that we tested were about right where the measured ones are large, but 1 to 2 μB too high where those are about 2 μB or less. Plain r²SCAN also gives moments, small or large, to many metals that have no magnetic order."], "caution": "Some of these results are doubtful; see the notes after them.", "structure": {"cell": {"a": 3.897, "c": 13.417}, "sites": [["Li", "4e", 0, 0, 0.1754], ["Mn", "4c", 0, 0.5, 0], ["As", "4e", 0, 0, 0.3732], ["H", "2a", 0, 0, 0]], "relaxed_in": "r²SCAN", "starting_structure": "a calculated one from the Alexandria database"}, "values": {"magnetic_order": "antiferromagnetic", "kind_of_order_is_decided_in_this_method": true, "net_moment_μB_per_formula_unit": 0.0, "site_moments_μB": {"Mn": [3.15, -3.15]}, "list_of_orders": [{"order": "spins opposed in half of the Mn–Mn pairs at 2.70 Å and all at 6.65 Å", "energy_meV_per_magnetic_atom": -57}, {"order": "spins opposed in half of the Mn–Mn pairs at 2.70 Å and half at 6.65 Å", "energy_meV_per_magnetic_atom": -55}, {"order": "spins opposed in half of the Mn–Mn pairs at 2.70 Å and none at 6.65 Å", "energy_meV_per_magnetic_atom": -52}, {"order": "spins opposed in all of the Mn–Mn pairs at 2.70 Å and half at 6.65 Å", "energy_meV_per_magnetic_atom": -50}, {"order": "the ground state's order (spins opposed in all of the Mn–Mn pairs at 2.70 Å and all at 6.65 Å)", "energy_meV_per_magnetic_atom": -50}, {"order": "parallel spins", "energy_meV_per_magnetic_atom": 0}]}, "ground_state": {"method": "r²SCAN", "program": "dft", "energy_above_hull_meV_per_atom": 62}, "notes_on_the_results": {"notes": ["By their coarse meshes of k-points, the list's energies can be several meV off.", "Spins are opposed in all of the Mn–Mn pairs at 2.76 Å and in none at 3.90 Å. The spins form alternating (101) layers, 1.9 Å apart.", "This is the lowest state found from 12 collinear starts. The list's distances and energies, per Mn, are from rougher runs with fewer k-points, on the structure relaxed from parallel spins. With the two compared states relaxed and with the full k-points, this state lies 78 meV per Mn below parallel spins. The order that is lowest in the list ends 7.3 meV per Mn above this one. The list leaves out further states, from −39 up."]}}